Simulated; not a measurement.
{"film": "amorphous In–Ga–Zn oxide (In:Ga:Zn = 4:1:1)", "defect": "one H in an oxygen vacancy", "series": "Single H atoms in oxygen vacancies in amorphous In–Ga–Zn oxide (In:Ga:Zn = 4:1:1), from site to site", "method": "Plane-wave PAW DFT in our DFT code, at the one k-point (¼, ¼, ¼) and at the film's own fixed lattice. r²SCAN found the structures, with the middle of a smooth cutoff at 330 eV in the searches and then at 540 eV. HSE06, DD-PBE0 and HISS are single points at those structures, at 510 eV. DD-PBE0 has 1/ε∞ = 0.257 of exact exchange, by the film's calculated ε∞, and HISS is a double range-separated hybrid. An even number of electrons was relaxed without spin, and then tested for a lower magnetic state in r²SCAN, but in the hybrids only at saddles with a narrow gap. \"HSE06, relaxed\" is no single point, but has each structure converged again in HSE06. At each charge DFT relaxed starting structures about the site, and for a full shell that stayed there a learned potential proposed more. The lowest form at the site was taken, which needn't be the lowest in the cell. Where hops were searched, it then settled, step by step, into any lower minimum that it reaches with its electrons kept, either over less than 0.2 eV or, if that minimum is no hop away, by a way no higher than its lowest hop. Values are for the settled form unless they say otherwise. Only forms with the H on metal were searched, and a hydroxyl beside trapped electrons may lie lower. Further electrons count as the defect's if a metal within 4.2 Å of the H has a good share of them, so their trap may be a new bond beside it. Some starts at −1 moved metals or an O by 1 to 3 Å to make room for one, and how fast such a form arises is unknown. The learned potential followed up only the first round of those starts, and only where that gave a new or lower form. A formation energy has the Fermi level at the conduction edge, counts O from ½O₂ and H from ½H₂ at rest, and has Kumagai and Oba's correction for a charge's images. A level (q/q′) is the Fermi level at which those charges tie. Levels are counted from the same method's conduction edge in the perfect cell, with its atoms at rest, so a negative one is in the gap and a positive one in the band. That edge is at Γ, from a 2×2×2 mesh. Electrons that spread over more than a quarter of the atoms are the band's, and give no value. Atoms' shares and charges, lengths and harmonic wavenumbers are r²SCAN's. A free energy adds the ideal gas and three modes for each atom that comes or goes, and no other change in the film's vibrations or edges. To see whether the glass itself had relaxed, each full shell's form was undone, with any missing O put back in the best of up to 25 holes. A form one hop away wasn't, and may include such a gain. It's the end of one of the lowest few hops, and others may end lower. In, Ga and Zn count as bonded to O within 2.65, 2.35 and 2.5 Å, and to H within 2.45, 2.2 and 2.25. A bond to O is broken or made if it passes that by 0.15 Å on both sides. Coordinates are in Å from the O, the vacant site, the H or the middle of two H.", "film's_making": "The film is modelled by 7 cubic, periodic and stoichiometric cells of 174 atoms, with no surface and no hydrogen of their own. A learned potential cooled each from a melt, at 10 K/ps from 1,900 to 700 K, at no pressure. 1 more of this film's cells was dropped for beginning to crystallise. r²SCAN relaxed the cells to zero pressure, though a cube keeps a shear stress of about 1 GPa, and aged them: it put a vacancy (neutral, and +2) or a proton at each O, or a hydride beside each metal atom, relaxed, undid that and relaxed again, and kept any form that was over 0.04 eV lower with no O–O or metal–metal bond. A wider search can still find lower ones. A sputtered or ALD film isn't made so, and its structure may differ.", "known_errors": "At 34 sites r²SCAN's search was repeated with twice the effort and another seed. Of their 60 forms, 49 kept their energy within 0.05 eV. Seven came out lower, by up to 0.4 eV (about 30% of r²SCAN's gap), and four higher, by up to 0.75. Forms in five compositions were relaxed again in cells eight times as large, in r²SCAN at the lower cutoff and with no new search. Some bare vacancies then gave their electrons to the band, and fell by 0.4 to 1.5 eV (30% of r²SCAN's gap or more), so the small cell can hold forms that a film wouldn't. They were all three neutral ones whose filled level lay within 0.3 eV of the conduction edge, three of 13 from there to 0.7, and seven of nine at +1 within 0.6, but none of 13 deeper forms. With electrons kept at the defect, 39 levels moved by 0.05 eV (root mean square; 4% of that gap), and 81 formation energies by 0.06, but 20 others, in which more than five atoms move over 0.5 Å, by 0.18 (15%). At the same structures, 16 r²SCAN levels differed in VASP by 0.04 eV, and 40 formation energies by 0.07 (root mean squares; 3 and 5% of the gap). From each method's conduction edge, 29 levels lay on average 0.57 eV higher in r²SCAN than in the RPA with G₀W₀'s edge, and 0.40 higher in HSE06 (19 and 14% of G₀W₀'s gap). DD-PBE0's and HISS's differed from the RPA's by 2 and 5% of it (root mean squares), though their gaps are 17% wider. Those tests were made before starts that rearrange the film were added at −1. With about twice the starts, that form's energy then stayed within 0.05 eV at 11 of 16 sites, fell at two, by up to 0.7 eV (about half of r²SCAN's gap), and rose at three, by up to 0.5. In cells eight times as large, 20 forms with two electrons trapped beside one H were relaxed again too. Five of the nine whose filled level lay over r²SCAN's conduction edge or within 0.3 eV of it gave them to the band, but none of 11 deeper ones. With their electrons kept, their levels moved by 0.05 eV (root mean square; 3% of r²SCAN's gap). ", "lab_check": "We found no measured thermodynamic level or formation energy of this defect in an amorphous film, so those and their trends with composition are unchecked. In crystalline ZnO, r²SCAN makes H on an O site a shallow donor, as is observed. Five of hydrogen's harmonic wavenumbers in crystalline ZnO and In₂O₃ were 5.3% from measured ones in r²SCAN (root mean square, with the stretches' anharmonicity taken out), which just misses our bar of 5%. This defect's two were 8% low and 5% high. HSE06's gap of amorphous InGaZnO₄ is 21% under measured ones, and DD-PBE0's and HISS's are 8 to 9% over.", "cell": {"atoms": "In48 Ga12 Zn12 O102", "side_Å": 13.05, "film's_density_g/cm³": 6.37}, "site": "cell 4, site 168 (In2GaZn), an O that was chosen at random, apart from its cell's others", "that_O_in_the_perfect_film": {"its_metals_(and_how_many_O_each_has)": "Ga at 1.98 Å (6 O), Zn at 2.05 Å (5 O), In at 2.11 Å (5 O), In at 2.21 Å (6 O)", "Bader_charge_e": -1.3, "electron's_potential_energy_over_the_mean_at_O_eV": -0.36, "atoms_within_3.5_Å_xyz": "O 0.00 0.00 0.00; Ga 1.58 -1.19 -0.10; Zn -0.59 -0.12 -1.95; In 0.00 2.01 0.64; In -1.31 -1.66 0.67; O 1.36 -1.30 -2.09; O 0.59 -2.69 0.64; O -1.31 -1.99 -1.63; O 2.86 0.29 -0.30; O 2.09 -0.81 1.95; O -1.51 2.52 -0.73; O -3.07 -0.57 0.07; O -1.40 -0.57 2.78; O 1.19 1.80 2.42; O -0.01 1.34 -3.07; Zn 2.82 0.98 1.67"}, "cell's_gap_eV": {"r²SCAN": 1.27, "HSE06": 2.29, "DD-PBE0": 3.04, "HISS": 3.21, "HSE06, relaxed": 2.35}, "calculated_static_permittivity_in_the_correction": 14.0, "charges": [{"charge": "+1", "starting_structures": "28", "hydrogen_is": "H on metal", "hydrogen": [{"nearest_O_Å": 2.524, "its_metals": "In at 1.80 Å (4 O), In at 2.36 Å (5 O)", "Bader_charge_e": -0.45}], "from_the_chosen_site_Å": 0.38, "film's_change": {"furthest_move": "O by 0.92 Å", "move_over_0.5_Å": "3 O", "bonds_broken": "1 Ga–O", "bonds_made": "1 In–O and 2 Zn–O"}, "atoms_within_3.5_Å_xyz": "H 0.00 0.00 0.00; In 0.11 1.69 0.63; In -1.26 -1.85 0.75; Zn -0.54 -0.46 -2.34; Ga 1.79 -1.68 -0.36; O 0.75 -2.19 1.01; O -1.39 2.31 -0.75; O -1.08 -2.18 -1.60; O 2.93 -0.15 -0.23; O -2.92 -0.84 0.01; O 1.29 1.34 2.44; O 1.50 -1.62 -2.17; O 0.38 1.08 -2.89; O -1.34 -0.89 2.80; O 1.52 2.83 -0.66; Zn 2.94 0.61 1.71; In -3.14 1.22 -0.91", "H's_wavenumbers_cm⁻¹": [1497, 660, 535], "formation_energy_eV": {"r²SCAN": 3.06, "HSE06": 3.04, "DD-PBE0": 3.37, "HISS": 3.65, "HSE06, relaxed": 3.07}, "of_which_the_images'_correction_in_r²SCAN_eV": 0.1, "to_add_for_a_free_energy_eV": {"for its H, against 0.05 bar of H₂": {"100 °C": 0.28}, "note": "Those two gases can't be in equilibrium together. In H₂, water sets a far lower potential for O, which wasn't calculated."}}, {"charge": "0", "starting_structures": "11, of which 5 gave electrons to the conduction band", "hydrogen_is": "H on metal", "hydrogen": [{"nearest_O_Å": 2.621, "its_metals": "In at 1.81 Å (4 O), Ga at 2.00 Å (4 O)", "Bader_charge_e": -0.41}], "trapped_electrons": {"of_the_highest_filled_level": "In with 4 O has 20% (and gains 0.37 e), Ga with 4 O has 12% (and gains 0.32 e)", "closest_of_those_metals": "In–Ga at 2.77 Å, against 3.02 in the perfect film"}, "from_the_chosen_site_Å": 0.53, "film's_change": {"furthest_move": "In by 1.49 Å", "move_over_0.5_Å": "3 In, 8 O and 2 Zn", "bonds_broken": "5 In–O, 2 Ga–O and 4 Zn–O", "bonds_made": "3 In–O and 6 Zn–O"}, "trapped_electrons'_Kohn–Sham_level_eV": {"r²SCAN": 0.17, "HSE06": -0.29, "DD-PBE0": -0.99, "HISS": -0.84, "HSE06, relaxed": -0.39}, "formation_energy_eV": {"r²SCAN": 4.69, "HSE06": 4.44, "DD-PBE0": 4.45, "HISS": 4.62, "HSE06, relaxed": 4.42}}, {"charge": "−1", "starting_structures": "119, of which 76 gave electrons to the conduction band, 9 trapped their charge elsewhere in the film and 2 went to another place or bonding", "hydrogen_is": "H on metal", "hydrogen": [{"nearest_O_Å": 2.565, "its_metals": "Zn at 1.68 Å (4 O), Ga at 2.14 Å (4 O), In at 2.41 Å (5 O)", "Bader_charge_e": -0.52}], "trapped_electrons": {"of_the_highest_filled_level": "In with 3 O has 22% (and gains 0.83 e), Zn with 4 O has 13% (and gains 0.28 e)", "closest_of_those_metals": "In–Zn at 2.66 Å, against 3.17 in the perfect film"}, "from_the_chosen_site_Å": 0.41, "film's_change": {"furthest_move": "O by 1.49 Å", "move_over_0.5_Å": "5 O, 2 Zn and 1 In", "bonds_broken": "4 In–O, 1 Ga–O and 3 Zn–O", "bonds_made": "4 In–O and 2 Zn–O"}, "atoms_within_3.5_Å_xyz": "H 0.00 0.00 0.00; Zn -0.59 -0.15 -1.57; Ga 1.65 -1.36 0.01; In -1.33 -1.66 1.13; In 0.39 2.19 1.14; O 0.66 -2.08 1.36; O -1.23 -2.07 -1.23; O 1.42 -1.44 -1.82; O -1.29 2.44 -0.26; O 2.87 0.06 0.09; O -0.01 1.24 -2.79; O -3.00 -0.61 0.45; O -2.61 0.27 -2.16; In -3.13 1.45 -0.43", "H's_wavenumbers_cm⁻¹": [1362, 827, 611], "trapped_electrons'_Kohn–Sham_level_eV": {"r²SCAN": -0.23, "HSE06": -0.81, "DD-PBE0": -1.52, "HISS": -1.36, "HSE06, relaxed": -0.89}, "formation_energy_eV": {"r²SCAN": 5.02, "HSE06": 4.72, "DD-PBE0": 4.4, "HISS": 4.71, "HSE06, relaxed": 4.67}, "of_which_the_images'_correction_in_r²SCAN_eV": 0.08, "to_add_for_a_free_energy_eV": {"note": "Those two gases can't be in equilibrium together. In H₂, water sets a far lower potential for O, which wasn't calculated."}}], "level_(+1/−1)_from_the_conduction_edge_eV": {"r²SCAN": 0.98, "HSE06": 0.84, "DD-PBE0": 0.51, "HISS": 0.53, "HSE06, relaxed": 0.8}, "stable_charge_at_the_conduction_edge,_before_any_hop": {"r²SCAN": "+1", "HSE06": "+1", "DD-PBE0": "+1", "HISS": "+1", "HSE06, relaxed": "+1"}, "those_methods_agree_on_it": true, "notes": ["At charge 0, in r²SCAN, HSE06 and relaxed HSE06, the highest filled level lies over the conduction edge or within 0.6 eV of it, so in a larger cell the band may take its electrons.", "At charge 0, the program warns of unconfirmed_state in HSE06, DD-PBE0, HISS and relaxed HSE06.", "At charge −1, in r²SCAN, the highest filled level lies over the conduction edge or within 0.3 eV of it, so in a larger cell the band may take its electrons.", "At charge −1, a start whose charge was trapped further off, and so doesn't count as this defect's, lay 0.6 eV lower in the search."], "note_on_the_runs": "A run of rough relaxations has up to four, with the time of all and the steps of the longest.", "run_times": ["rough r²SCAN relaxations of a search, in our DFT code, 14 runs (174 atoms): 46 to 483 s each on 8 vCPUs (AMD EPYC).", "relaxations with a learned potential, and not DFT, 2 runs (174 atoms): 4 to 8 s each on one shared H100.", "rough r²SCAN relaxations of a search, in our DFT code, 53 runs (174 atoms): 189 to 5,450 s each on 4 vCPUs (AMD EPYC, AMD EPYC 9755, Intel Xeon).", "r²SCAN relaxation and single point, in our DFT code, 6 runs (174 atoms): 262 to 678 s each on 8 vCPUs (AMD EPYC, AMD EPYC 9755).", "single points in HSE06, DD-PBE0, HISS, with the search for lower states, in our DFT code, 4 runs (174 atoms): 39 to 202 s each on one H100.", "HSE06 relaxation and single point, in our DFT code, 3 runs (174 atoms): 24 to 79 s each on one H100.", "HSE06 relaxation and single point, in our DFT code, 2 runs (174 atoms): 21 to 27 s each on one H200.", "r²SCAN force constants by finite differences, in our DFT code, 3 runs (174 atoms): 243 to 273 s each on 8 vCPUs (AMD EPYC, AMD EPYC 9755).", "the molecule O₂ in each method, in our DFT code (2 atoms): 58 s on one H200.", "the molecule H₂ in each method, in our DFT code (2 atoms): 136 s on one H200.", "r²SCAN relaxation and single point, in our DFT code (174 atoms): 15 s on one H200.", "single points in HSE06, DD-PBE0, HISS, with the search for lower states, in our DFT code (174 atoms): 40 s on one H200.", "single points in r²SCAN, HSE06, DD-PBE0, HISS, with the search for lower states, in our DFT code (174 atoms): 136 s on one H200.", "single points in HSE06, with the search for lower states, in our DFT code (174 atoms): 38 s on one H200."]}